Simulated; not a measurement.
{"formula": "CaPdF4", "space_group": "I4/mcm", "property": "Seebeck coefficient against doping and temperature", "of": {"carriers": "electrons"}, "method": {"name": "Boltzmann equation at a constant relaxation time, on HSE06's bands with spin–orbit coupling, as our own script fitted them to its levels and r²SCAN's", "program": "The DFT code and BoltzTraP2 26.3.1"}, "notes": ["BoltzTraP2 interpolated the bands from 76 k-points that symmetry leaves distinct, and misses further points near the edges by about 1 meV.", "Each mass is that of one parabolic band with as many electrons and the same conductivity or Seebeck coefficient.", "The values without an axis are for grains of all orientations side by side.", "While one sign of carrier conducts, the coefficient depends on how the relaxation time changes with energy, and not on its length. The second set of values has scattering in proportion to the density of states, which in doped crystals missed measurements by more, nearly always falling short, and sometimes had the wrong sign.", "Doping only moves the Fermi level in the static crystal's bands, which is crude at 10²¹ per cm³. Phonon drag and polarons are left out, and whether the crystal can be so doped or so heated isn't calculated.", "The remaining notes are on the crystal's structure and ground state.", "In our tests on compounds of Rh, Ir, Pd, Pt or Au with oxygen or a halogen, the gap in r²SCAN was typically 30 to 50% narrower than HSE06's, which may itself be too wide."], "caution": "Some of these results are doubtful; see the notes after them.", "structure": {"cell": {"a": 5.529, "c": 10.53}, "sites": [["Ca", "4a", 0, 0, 0.25], ["Pd", "4d", 0, 0.5, 0], ["F", "16l", 0.1766, 0.6766, 0.136]], "relaxed_in": "r²SCAN", "starting_structure": "a calculated one from the Materials Project"}, "values": {"net_doping_per_cm3": [1e+18, 1e+19, 1e+20, 1e+21], "seebeck_coefficient_microvolt_per_K": {"300 K": [-662, -464, -270, -107], "600 K": [-755, -557, -360, -174], "900 K": [-802, -603, -405, -211]}, "seebeck_coefficient_with_scattering_by_density_of_states_microvolt_per_K": {"300 K": [-602, -404, -212, -55], "600 K": [-690, -492, -296, -111], "900 K": [-743, -545, -347, -156]}, "seebeck_coefficient_by_axis_microvolt_per_K": {"a": {"300 K": [-661, -463, -269, -106], "600 K": [-754, -555, -358, -172], "900 K": [-800, -602, -404, -210]}, "c": {"300 K": [-662, -464, -270, -108], "600 K": [-756, -558, -361, -175], "900 K": [-802, -604, -406, -212]}}, "conductivity_over_relaxation_time_1e18_per_ohm_m_s": {"300 K": [0.014, 0.14, 1.4, 12], "600 K": [0.011, 0.11, 1.1, 10], "900 K": [0.0087, 0.087, 0.87, 8.0]}, "conductivity_over_relaxation_time_by_axis_1e18_per_ohm_m_s": {"a": {"300 K": [0.0083, 0.083, 0.82, 7.3], "600 K": [0.0066, 0.066, 0.65, 5.8], "900 K": [0.005, 0.05, 0.5, 4.6]}, "c": {"300 K": [0.026, 0.26, 2.6, 23], "600 K": [0.021, 0.21, 2.1, 19], "900 K": [0.016, 0.16, 1.6, 15]}}, "fermi_level_above_the_conduction_band_bottom_eV": {"300 K": [-0.13, -0.08, -0.01, 0.08], "600 K": [-0.33, -0.21, -0.09, 0.05], "900 K": [-0.56, -0.38, -0.2, -0.01]}, "conductivity_mass_in_electron_masses": {"300 K": [2.0, 2.0, 2.0, 2.3], "600 K": [2.5, 2.5, 2.5, 2.8], "900 K": [3.2, 3.2, 3.3, 3.5]}, "seebeck_mass_in_electron_masses": {"300 K": [3.7, 3.7, 3.7, 3.9], "600 K": [3.8, 3.8, 3.8, 3.8], "900 K": [3.6, 3.6, 3.6, 3.5]}, "highest_power_factor_over_relaxation_time_1e10_W_per_m_K2_s": {"300 K": 15, "600 K": 31, "900 K": 36}, "doping_at_that_power_factor_per_cm3": {"300 K": 6e+20, "600 K": 1e+21, "900 K": 1e+21}, "seebeck_coefficient_at_that_power_factor_microvolt_per_K": {"300 K": -136, "600 K": -174, "900 K": -211}, "gap_of_these_bands_eV": 3.42}, "ground_state": {"method": "r²SCAN", "program": "dft", "energy_above_hull_meV_per_atom": 8, "magnetic_order": "none"}, "notes_on_the_results": {"notes": ["The bands are r²SCAN's, corrected by a fit to HSE06's own levels at 36 k-points. Near the edges the fit misses a point that is left out of it by about 3 meV, on average.", "The bands have a gap of 3.42 eV, against a gap of 1.45 eV in r²SCAN with spin–orbit coupling.", "Within 0.3 eV of their bottom, the conduction bands have minima at the zone-boundary point k = (0.5, 0.5, 0) (2 valleys) and at Γ (one valley, 0.20 eV higher). Here k is in the reciprocal axes of the conventional cell. Valleys with a barrier of under 15 meV between them count as one.", "The highest power factor is sought among the dopings of 10¹⁷ to 10²¹ per cm³ that give the coefficient the carriers' own sign, and leave the Fermi level within 0.5 eV of the gap. At 600 and 900 K it is still rising at one of those limits.", "The remaining notes are on the crystal's structure and ground state.", "Learned potentials relaxed some other structures of this formula and put them higher, and DFT didn't calculate them, so one may still be lower."], "on_the_method": {"known_error": "In our only tests with gaps over 1 eV in r²SCAN, on three oxides and TiCoSb, whose gaps reach 2.2 eV, it fell short of all 14 measured coefficients, typically by a third."}}, "run_times": {"this_property": ["r²SCAN+SOC single point with band energies, 2 runs (12 atoms, 75 k-points): 10 s (bands at 30 k-points) and 21 s (bands at 74 k-points) on 16 vCPUs (AMD EPYC).", "r²SCAN+SOC single point with band energies (12 atoms, 75 k-points, bands at 6 k-points): 18 s on 4 vCPUs (AMD EPYC).", "Gaussian-process model of a hybrid's correction to the bands, 3 runs: 1 s each on 4 vCPUs (Intel Xeon), summing to 3 s.", "HSE06+SOC single point with band energies, 2 runs (12 atoms, 3×3×3 k-mesh, light settings): 85 s (bands at 18 k-points) and 86 s (bands at 12 k-points) on 16 vCPUs (AMD EPYC).", "BoltzTraP2, band interpolation and Boltzmann transport (12 atoms, 10 bands, 76 irreducible k-points): 5 s on 4 vCPUs (Intel Xeon).", "BoltzTraP2, band interpolation and search for valleys (12 atoms, 10 bands, 76 irreducible k-points): 2 s on 4 vCPUs (Intel Xeon).", "Together these used 56 vCPU-minutes."]}}